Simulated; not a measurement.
{"material": "amorphous SiO₂/largely crystalline HfO₂ with an oxide layer of 75% Dy and 25% Gd", "family": "dipole layers between amorphous silica and largely crystalline hafnia", "design": {"dopant": "Gd", "codopant": "Dy", "share": 75}, "added_cations_1e14_per_cm2": {"Dy": 5.44, "Gd": 1.81}, "method": "Learned potentials made this structure. NEP89 quenched the two films, and PET-MAD relaxed them, and then, with every mass set to 25 u, melted the middle of the stack at 5000 K, held it at 3200 K for 4.5 ps, cooled it to 1400 K in 9 ps and then to 100 K, and relaxed it. r²SCAN in VASP at 420 eV (PAW, Γ point, dipole correction) then relaxed it for up to 12 steps, towards 0.12 eV/Å. Atoms tagged 0 stayed where the potentials put them, and those tagged 2 moved as one body. A threshold shift is the vacuum step of a blank, which is the same stack with a layer of HfO₂, less this stack's. The learned potential is poor for open 4f shells, so it melted Y in place of Dy, and only the DFT relaxation tells the two apart. There Dy is trivalent, with its 4f electrons held in the core, so their levels are left out of the gap. The learned potential is poor for open 4f shells, so it melted Y in place of Gd, and only the DFT relaxation tells the two apart. There Gd is trivalent, with its 4f electrons held in the core, so their levels are left out of the gap. Our DFT code has no PAW file of Eu, Gd or Yb with 4f in the core, so VASP calculated these cells. The undoped ones are our DFT code's.", "check_against_measurements": "This method missed its check: for six elements, differences between mean shifts were 0.32 V off, where 0.25 was allowed and predicting no change gives 0.44. That supports a large change's direction, and not its size. The other quantities are unchecked. Measured with Dy alone, in other stacks: about −0.25 V from a 1 nm cap, of which an unknown share reached the interface (Van Elshocht et al., Journal of Vacuum Science and Technology B 27, 209, 2009). Measured with Gd alone, in other stacks: about −0.35 V from a cap of unknown dose, though +0.11 V without the gate's silicon overlayer (Caraveo-Frescas et al., Applied Physics Letters, 2012).", "limits": "There is no silicon channel, gate metal or fixed charge, and the layer was put at the interface by hand. The potentials have no explicit long-range electrostatics. PET-MAD's energies favour large dipoles more than r²SCAN's do, so it probably exaggerates differences between layers. The slab's free faces can set its gap. The melt's height is fixed by an assumed volume for each oxide, which the added thickness mostly repeats.", "note": "This is one small glass. Its step scatters from glass to glass by 0.6 to 1.2 V, depending on the layer, so only the mean of many is a prediction. A state's shares are of its weight inside VASP's PAW spheres, and another division would give other shares.", "caution": "Some of these results are doubtful; see the notes after them.", "zero_of_the_shifts": "The blank only adds HfO₂ to HfO₂, which should shift nothing, yet its vacuum step lies 0.26 ± 0.05 V from that of the stack with no layer, for an unknown cause. So the zero of these shifts is unsure by about that much, and those from the blank were mostly more negative than the measured ones.", "threshold_shift_of_all_cells_V": {"mean": -0.451, "standard_error": 0.075, "cells": 128, "mean_from_the_stack_with_no_layer": -0.186}, "r2SCAN": {"vacuum_step_hafnia_less_silica_eV": -1.266, "slab_gap_eV": 3.704, "highest_filled_state_shares": {"Si": 0.0, "O": 0.91, "Hf": 0.07, "Gd": 0.0, "Dy": 0.02}, "lowest_empty_state_shares": {"Si": 0.0, "O": 0.14, "Hf": 0.81, "Gd": 0.01, "Dy": 0.04}, "threshold_shift_V": -0.138, "largest_force_left_eV_per_angstrom": 0.107, "dopants": {"Dy": {"effective_coordination_number": 5.22, "oxygen_bond_angstrom": 2.271, "share_of_its_oxygens_on_Si": 0.32, "share_of_its_oxygens_on_Hf": 0.68}, "Gd": {"effective_coordination_number": 5.04, "oxygen_bond_angstrom": 2.269, "share_of_its_oxygens_on_Si": 0.11, "share_of_its_oxygens_on_Hf": 0.89}}, "Si_O_Si_bridges": 42, "oxygens_on_one_Si": 11, "O_O_bonds": 0}, "structure_from_the_learned_potentials": {"cell_angstrom": [10.5, 10.5, 29.0], "elements": "Si O Si O O Si Si O Si O O O O Si O Si O O O O Si O Si O O Si Si Si O O O O Si O O Si O O O Si O O O Si O Si O O O O O O O Si Si O O O O O O O Si Si Si O Si O O Si O O O Hf O O O Hf Hf O Hf O O O O O O O O O O Hf O O O Hf O O O Hf O O O O O Hf O O O Hf O Hf O Hf Hf O Hf O O O O O Hf Hf O Hf Hf O O O Hf O Hf Hf O O Hf O O O Hf O Hf Hf Gd O Gd O O O O O Dy O O Dy Dy Dy O O Dy Dy O O", "tags": "00001100011011111111101000011110101011010100110101001100111000000000110012211121221212212221111111212211222122122122121112221111221221122122211111111111111111111111", "positions_angstrom": [[4.75, 7.036, 8.552], [2.42, 5.132, 5.806], [0.911, 1.338, 6.071], [9.968, 1.146, 5.302], [7.85, 0.647, 12.289], [7.255, 5.607, 9.217], [4.015, 5.354, 6.184], [6.361, 6.863, 8.762], [9.177, 10.267, 5.735], [10.142, 8.239, 9.53], [5.191, 1.237, 11.731], [8.077, 5.046, 7.904], [2.636, 1.657, 11.034], [3.966, 0.755, 10.791], [6.055, 4.61, 9.804], [9.54, 9.454, 10.448], [0.997, 3.747, 10.375], [8.054, 8.829, 10.726], [4.44, 0.832, 9.225], [2.178, 8.632, 9.42], [1.825, 4.646, 9.331], [4.184, 5.686, 7.792], [3.088, 8.277, 10.722], [8.884, 2.545, 8.017], [4.571, 6.675, 5.395], [6.017, 2.934, 6.158], [1.333, 4.062, 6.399], [6.796, 1.52, 11.484], [3.543, 7.89, 14.81], [0.168, 2.043, 12.175], [3.724, 9.683, 11.171], [9.097, 10.41, 7.375], [7.828, 6.581, 14.238], [2.568, 8.235, 5.415], [6.975, 3.062, 12.085], [8.727, 3.839, 7.043], [10.33, 9.424, 11.856], [6.901, 1.369, 9.806], [7.56, 3.459, 5.954], [7.674, 7.427, 11.447], [10.188, 4.301, 6.406], [8.134, 6.151, 10.466], [1.618, 2.688, 5.565], [0.97, 7.788, 8.767], [1.291, 6.184, 9.091], [7.381, 3.683, 13.529], [4.386, 8.223, 7.491], [8.974, 3.601, 13.787], [6.209, 0.022, 7.41], [9.68, 0.435, 9.727], [0.701, 8.116, 7.233], [10.209, 9.089, 5.214], [8.799, 6.208, 15.426], [1.499, 2.718, 11.589], [6.171, 10.5, 5.78], [0.667, 1.459, 7.67], [8.636, 7.216, 12.874], [4.609, 4.857, 12.152], [4.144, 7.147, 10.042], [5.818, 1.536, 5.319], [7.659, 10.104, 5.205], [1.819, 3.884, 7.921], [4.148, 8.184, 5.869], [5.887, 1.155, 8.52], [1.2, 8.951, 5.928], [4.926, 4.071, 5.766], [9.696, 1.158, 8.261], [5.078, 9.391, 5.279], [6.161, 7.378, 11.886], [4.697, 4.814, 10.624], [1.77, 10.483, 5.94], [5.759, 2.565, 7.729], [0.671, 1.715, 14.739], [4.361, 2.545, 23.371], [0.361, 9.549, 21.783], [6.652, 4.92, 17.341], [0.743, 9.241, 14.345], [5.401, 3.861, 16.239], [7.027, 7.795, 22.268], [3.467, 3.08, 16.822], [4.364, 6.044, 23.37], [3.218, 0.796, 23.793], [6.513, 0.788, 20.066], [5.66, 7.794, 23.741], [3.689, 1.923, 19.27], [0.363, 6.047, 21.782], [5.611, 9.548, 21.784], [4.239, 10.338, 15.805], [0.408, 4.295, 23.737], [8.137, 2.545, 21.979], [8.139, 6.046, 21.977], [3.049, 7.892, 18.689], [7.158, 8.06, 20.067], [7.001, 5.3, 13.588], [3.93, 9.759, 18.508], [0.448, 6.057, 19.626], [9.392, 0.9, 20.239], [8.819, 2.487, 17.875], [8.467, 4.296, 23.79], [10.018, 2.641, 19.74], [5.608, 2.547, 21.784], [3.219, 7.796, 23.792], [1.064, 5.732, 14.358], [1.636, 7.738, 20.127], [0.358, 2.544, 21.78], [9.613, 2.544, 23.367], [3.217, 4.296, 23.795], [4.541, 7.75, 20.008], [5.659, 4.294, 23.74], [9.615, 9.544, 23.371], [1.989, 3.634, 12.83], [9.612, 6.044, 23.368], [0.411, 0.796, 23.74], [0.44, 3.669, 14.127], [1.776, 4.296, 22.267], [2.889, 9.546, 21.98], [0.074, 1.629, 16.642], [5.611, 6.045, 21.783], [1.002, 2.308, 18.468], [9.575, 4.612, 19.221], [1.482, 4.196, 20.239], [8.469, 0.797, 23.795], [4.363, 9.546, 23.369], [7.026, 0.796, 22.269], [1.991, 5.702, 18.17], [7.787, 0.806, 17.271], [3.755, 1.044, 17.37], [4.505, 7.015, 17.529], [2.886, 2.546, 21.982], [2.89, 6.044, 21.98], [2.636, 3.696, 18.678], [5.659, 0.797, 23.742], [1.776, 0.795, 22.265], [5.702, 9.413, 19.648], [4.438, 4.364, 19.211], [8.138, 9.546, 21.987], [1.778, 7.796, 22.266], [1.887, 0.506, 16.786], [8.469, 7.793, 23.794], [0.41, 7.797, 23.739], [7.025, 4.296, 22.266], [6.861, 4.144, 20.16], [2.316, 9.436, 15.49], [5.626, 2.642, 19.639], [5.413, 8.487, 16.204], [9.715, 7.292, 18.832], [2.534, 6.117, 15.939], [1.981, 8.156, 16.926], [5.836, 2.013, 17.573], [0.142, 3.697, 16.216], [2.469, 7.501, 11.974], [4.4, 5.219, 15.218], [5.884, 6.022, 19.36], [6.542, 3.104, 14.819], [3.355, 4.497, 9.875], [8.876, 4.77, 17.122], [9.732, 0.54, 13.378], [0.549, 7.547, 13.056], [6.586, 7.548, 14.672], [6.616, 9.634, 17.741], [4.836, 6.577, 13.384], [9.36, 9.294, 19.687], [8.731, 0.945, 15.582], [9.479, 10.409, 17.809]]}, "structure_after_r2SCAN": {"cell_angstrom": [10.5, 10.5, 29.0], "elements": "Si O Si O O Si Si O Si O O O O Si O Si O O O O Si O Si O O Si Si Si O O O O Si O O Si O O O Si O O O Si O Si O O O O O O O Si Si O O O O O O O Si Si Si O Si O O Si O O O Hf O O O Hf Hf O Hf O O O O O O O O O O Hf O O O Hf O O O Hf O O O O O Hf O O O Hf O Hf O Hf Hf O Hf O O O O O Hf Hf O Hf Hf O O O Hf O Hf Hf O O Hf O O O Hf O Hf Hf Gd O Gd O O O O O Dy O O Dy Dy Dy O O Dy Dy O O", "tags": "00001100011011111111101000011110101011010100110101001100111000000000110012211121221212212221111111212211222122122122121112221111221221122122211111111111111111111111", "positions_angstrom": [[4.75, 7.036, 8.552], [2.42, 5.132, 5.806], [0.911, 1.338, 6.071], [9.968, 1.146, 5.302], [7.801, 0.652, 12.317], [7.261, 5.605, 9.203], [4.015, 5.354, 6.184], [6.361, 6.863, 8.762], [9.177, 10.267, 5.735], [10.138, 8.214, 9.538], [5.175, 1.33, 11.702], [8.077, 5.046, 7.904], [2.635, 1.706, 10.987], [3.958, 0.804, 10.768], [6.086, 4.578, 9.788], [9.535, 9.467, 10.41], [1.008, 3.815, 10.374], [8.029, 8.88, 10.624], [4.436, 0.851, 9.208], [2.133, 8.705, 9.411], [1.863, 4.664, 9.319], [4.184, 5.686, 7.792], [3.075, 8.347, 10.684], [8.884, 2.545, 8.017], [4.571, 6.675, 5.395], [6.017, 2.934, 6.158], [1.333, 4.062, 6.399], [6.798, 1.541, 11.467], [3.576, 8.101, 14.669], [0.146, 2.024, 12.045], [3.718, 9.742, 11.168], [9.097, 10.41, 7.375], [7.842, 6.676, 14.108], [2.568, 8.235, 5.415], [7.026, 3.1, 11.999], [8.727, 3.839, 7.043], [10.297, 9.464, 11.826], [6.908, 1.354, 9.798], [7.56, 3.459, 5.954], [7.679, 7.475, 11.348], [10.188, 4.301, 6.406], [8.158, 6.169, 10.426], [1.618, 2.688, 5.565], [0.97, 7.788, 8.767], [1.352, 6.205, 9.076], [7.424, 3.771, 13.425], [4.386, 8.223, 7.491], [9.02, 3.704, 13.677], [6.209, 0.022, 7.41], [9.687, 0.444, 9.715], [0.701, 8.116, 7.233], [10.209, 9.089, 5.214], [8.848, 6.354, 15.284], [1.481, 2.737, 11.55], [6.171, 10.5, 5.78], [0.667, 1.459, 7.67], [8.648, 7.309, 12.758], [4.654, 4.845, 12.16], [4.116, 7.239, 10.009], [5.818, 1.536, 5.319], [7.659, 10.104, 5.205], [1.819, 3.884, 7.921], [4.148, 8.184, 5.869], [5.887, 1.155, 8.52], [1.2, 8.951, 5.928], [4.926, 4.071, 5.766], [9.696, 1.158, 8.261], [5.078, 9.391, 5.279], [6.161, 7.412, 11.759], [4.746, 4.672, 10.643], [1.77, 10.483, 5.94], [5.759, 2.565, 7.729], [0.691, 1.843, 14.666], [4.486, 2.797, 23.165], [0.486, 9.801, 21.576], [6.727, 5.106, 17.173], [0.775, 9.381, 14.267], [5.456, 4.05, 16.101], [7.152, 8.047, 22.062], [3.52, 3.273, 16.661], [4.488, 6.296, 23.164], [3.343, 1.048, 23.586], [6.61, 1.037, 19.862], [5.785, 8.045, 23.534], [3.772, 2.151, 19.106], [0.488, 6.299, 21.576], [5.736, 9.8, 21.578], [4.278, 10.57, 15.657], [0.533, 4.547, 23.531], [8.262, 2.797, 21.773], [8.264, 6.297, 21.771], [3.174, 8.15, 18.538], [7.289, 8.316, 19.884], [7.051, 5.384, 13.454], [4.054, 9.996, 18.351], [0.561, 6.284, 19.436], [9.451, 1.104, 20.105], [8.873, 2.695, 17.785], [8.592, 4.547, 23.584], [10.05, 2.845, 19.604], [5.733, 2.798, 21.578], [3.344, 8.048, 23.586], [1.084, 5.839, 14.249], [1.745, 7.967, 19.936], [0.483, 2.796, 21.573], [9.738, 2.796, 23.161], [3.342, 4.548, 23.589], [4.67, 8.001, 19.833], [5.784, 4.546, 23.534], [9.74, 9.796, 23.164], [1.987, 3.622, 12.805], [9.737, 6.296, 23.161], [0.536, 1.048, 23.533], [0.456, 3.811, 14.091], [1.901, 4.547, 22.06], [3.014, 9.798, 21.774], [0.133, 1.779, 16.572], [5.736, 6.297, 21.577], [1.062, 2.524, 18.362], [9.68, 4.833, 19.12], [1.634, 4.474, 20.066], [8.594, 1.049, 23.588], [4.488, 9.797, 23.163], [7.151, 1.047, 22.063], [2.054, 5.885, 17.99], [7.829, 1.044, 17.146], [3.815, 1.252, 17.211], [4.575, 7.211, 17.38], [3.011, 2.798, 21.775], [3.015, 6.296, 21.774], [2.711, 3.893, 18.518], [5.784, 1.049, 23.535], [1.9, 1.046, 22.059], [5.826, 9.653, 19.466], [4.528, 4.585, 18.996], [8.263, 9.798, 21.78], [1.903, 8.047, 22.06], [1.956, 0.7, 16.687], [8.594, 8.044, 23.588], [0.535, 8.049, 23.532], [7.15, 4.547, 22.06], [6.952, 4.372, 19.963], [2.373, 9.657, 15.349], [5.703, 2.883, 19.462], [5.475, 8.687, 16.016], [9.836, 7.488, 18.59], [2.586, 6.306, 15.816], [2.093, 8.404, 16.806], [5.904, 2.223, 17.412], [0.178, 3.855, 16.131], [2.459, 7.572, 11.944], [4.482, 5.422, 15.095], [5.964, 6.241, 19.167], [6.56, 3.221, 14.706], [3.397, 4.488, 9.867], [8.943, 4.979, 17.042], [9.741, 0.619, 13.33], [0.538, 7.66, 13.019], [6.596, 7.645, 14.499], [6.71, 9.852, 17.57], [4.806, 6.7, 13.232], [9.463, 9.492, 19.495], [8.75, 1.175, 15.469], [9.566, 10.653, 17.652]]}, "notes_on_the_results": {"known_limit": "Where our DFT code holds a lanthanide's 4f shell in the core, it uses pslibrary's PAW files with an added f projector. That projector was set by agreement with VASP, so a repeat in VASP isn't wholly independent. "}, "run_times": ["melt and quench of 2 cells with the learned potential PET-MAD, 64 runs (164 atoms): 3,601 to 6,739 s each on 4 vCPUs (AMD EPYC).", "r²SCAN relaxation in VASP, 128 runs (164 atoms): 1,107 to 6,938 s each on 16 vCPUs (AMD EPYC, Intel Xeon).", "HSE06 single point in VASP, 4 runs (164 atoms): 1,391 to 2,169 s each on 16 vCPUs (AMD EPYC, Intel Xeon)."]}